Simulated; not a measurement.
{"formula": "In5S5Br", "space_group": "Pmn2_1", "property": "band gap", "method": {"name": "HSE06, without phonons or spin–orbit coupling, but for the values that name the coupling", "program": "dft", "known_error": "In our tests on 150 semiconductors to which it gave 1 to 4 eV, HSE06 missed the measured gap by 0.3 eV on average, and was up to about 1 eV too narrow in ionic ones."}, "notes": ["HSE06's band edges were sought on its k-mesh, at points where the ground state's bands lie at or near their edges, and where its own levels pointed to a narrower gap. So a place that symmetry doesn't fix is usually taken from those bands, and is only rough.", "Coordinates of k are in the reciprocal axes of the conventional cell."], "structure": {"cell": {"a": 3.954, "b": 9.14, "c": 15.134}, "sites": [["In", "2a", 0, 0.0232, 0], ["In", "2a", 0, 0.3165, 0.0474], ["In", "2a", 0, 0.3822, 0.646], ["In", "2a", 0, 0.6324, 0.8492], ["In", "2a", 0, 0.8969, 0.271], ["S", "2a", 0, 0.0638, 0.4078], ["S", "2a", 0, 0.27, 0.807], ["S", "2a", 0, 0.4434, 0.1973], ["S", "2a", 0, 0.5267, 0.4968], ["S", "2a", 0, 0.8037, 0.1067], ["Br", "2a", 0, 0.8998, 0.7054]], "relaxed_in": "r²SCAN", "starting_structure": "a measured one from the Crystallography Open Database"}, "values": {"band_gap_eV": 1.76, "gap_type": "indirect", "valence_top_at": "near k = (0, 0.22, 0)", "conduction_bottom_at": "near k = (0, 0.21, 0.4)", "least_direct_gap_eV": 1.87, "least_direct_gap_at": "near k = (0, 0.28, 0)", "band_gap_with_spin_orbit_eV": 1.75}, "ground_state": {"method": "r²SCAN", "program": "dft", "energy_above_hull_meV_per_atom": 6, "band_gap_eV": 1.37, "magnetic_order": "none"}, "notes_on_the_results": {"notes": ["At their nearest, the two edges' k-points lie 0.17 Å⁻¹ apart.", "The gap with spin–orbit coupling is HSE06's, less the 0.01 eV that the coupling takes from the gap in r²SCAN on this structure."]}, "run_times": {"this_property": ["HSE06 single point with band energies (22 atoms, 32 k-points, bands at 6 k-points): 63 s on 32 vCPUs (AMD EPYC).", "r²SCAN+SOC single point with band energies (22 atoms, 20 k-points, with a search for the band edges over many further k-points): 2.4 min on 16 vCPUs (AMD EPYC).", "Together these used 73 vCPU-minutes.", "Of these, the runs added for a study of the band edges with spin–orbit coupling (methods run: r²SCAN+SOC) used 39 vCPU-minutes.", "A calculation may also rest on runs that weren't added for it."]}}